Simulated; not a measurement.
{"formula": "Fr3Co2F7", "space_group": "I4/mmm", "property": "orbital make-up of the electronic states", "method": {"name": "r²SCAN+U (U = 2.3 eV on Co), with Löwdin's projections of the states", "program": "our DFT code", "known_error": "In our tests on eleven compounds of Cr to Ni, VASP's U, which acts on other orbitals than our DFT code's, gave the d states 1 to 9 points more of the valence edge, in one made the lowest empty state another band's, and moved the d states' centre up by up to 0.4 eV and the anion's p down by up to 0.6 in the five where those were compared, while another choice of orbitals often changes a share by 10 to 60% of itself."}, "notes": ["Our DFT code projects the states on free atoms' orbitals, made orthogonal by Löwdin's method, and our own script averages over energy, so counts and shares are approximate.", "A shell's centre is the mean energy of the middle 80% of its filled states, over all its element's atoms, and its marks are the means around their 10% and 90% points. Its count includes its share of the bonds, so a formally empty shell has one too.", "What a shell has below the lowest energy that is counted, as in the 2s bands of N, O and F, is left out, so its count can be short.", "Energies are from the valence-band top, and states are counted down to −12 eV. A shell may have gaps between its marks, so its centre is a mean and needn't be a level. Weight in a distant band can pull a mark far out, and the centre too.", "The U lowers the filled states of the shell that it acts on and raises the empty ones, so these figures depend on its size.", "The shares of the highest filled and the lowest empty state are means over any states that are degenerate with them. Those within 0.3 eV can differ, since a flatter band nearby can outweigh that state.", "The rest of the states lies in shells that aren't named, such as most elements' outer s, or in no orbital, as between the atoms. Most metals' empty p shells aren't projected on, so their neighbours' counts and shares take in part of that weight.", "The values leave out spin–orbit coupling.", "The remaining notes are on the crystal's structure and ground state.", "Nearly all the compounds of Fr from which the hull is built are copies of like elements' compounds, so a missing competing phase is likelier than usual.", "In our tests on five chlorides and bromides, the gap in r²SCAN with a U was up to 1.5 eV too narrow. We have tested no fluoride, whose gap may be several eV too narrow.", "r²SCAN+U can choose the wrong magnetic order, or give one to a crystal that really has none."], "caution": "The crystal's structure or ground state is in some doubt; see the notes after the results.", "values": {"filled_shells": {"Co 3d": {"electrons_per_atom": 7.1, "centre_eV": -2.22, "lower_mark_eV": -4.9, "upper_mark_eV": -0.1}, "F 2p": {"electrons_per_atom": 5.8, "centre_eV": -2.83, "lower_mark_eV": -5.0, "upper_mark_eV": -1.5}}, "shares_within_0.3_eV_of_the_valence_band_top_percent": {"Co 3d": 81, "F 2p": 18, "the rest": 1}, "shares_within_0.3_eV_of_the_conduction_band_bottom_percent": {"Co 3d": 96, "F 2p": 3, "the rest": 1}, "shares_of_the_highest_filled_state_percent": {"Co 3d": 77, "F 2p": 22, "the rest": 1}, "shares_of_the_lowest_empty_state_percent": {"Co 3d": 96, "F 2p": 3, "the rest": 1}}, "structure": {"cell": {"a": 4.297, "c": 23.667}, "sites": [["Fr", "2a", 0, 0, 0], ["Fr", "4e", 0, 0, 0.1854], ["Co", "4e", 0, 0, 0.4107], ["F", "2b", 0, 0, 0.5], ["F", "4e", 0, 0, 0.3266], ["F", "8g", 0, 0.5, 0.0918]], "relaxed_in": "r²SCAN+U (U = 2.3 eV on Co)", "starting_structure": "a guess, made by putting other elements into another crystal's structure, with its cell estimated from like compounds, by learned potentials and a fit to DFT's volumes"}, "ground_state": {"method": "r²SCAN+U", "program": "our DFT code", "energy_above_hull_meV_per_atom": 33, "magnetic_order": "antiferromagnetic"}, "notes_on_the_results": {"notes": ["The remaining notes are on the crystal's structure and ground state.", "The electrons with a U may settle in several states, and this is the lowest that a search found in this cell."]}, "run_times": {"this_property": ["Our DFT code, r²SCAN+U single point with density of states (24 atoms, 60 k-points, 450-point k-mesh for the density of states, spin-polarised): 7.7 min on 16 vCPUs (Intel Xeon)."]}}